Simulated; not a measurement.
{"formula": "CrHfSe4", "space_group": "C2/m", "property": "one free layer's structure and bands, and the energy to peel it off the crystal", "method": {"name": "r²SCAN+rVV10", "program": "dft", "known_error": "Layers with moments or a Hubbard U are all but untested against measurement, and in our tests of r²SCAN+rVV10 on others its exfoliation energies lay within the wide scatter of measurements for three crystals and 35% under the one measurement for a fourth, and of gapless layers only graphene has been compared, whose work function it put 0.3 eV too low."}, "notes": ["The layer's values leave out spin–orbit coupling.", "The free layer keeps the order of spins that it has within the crystal, and no other was tried.", "r²SCAN can give a metal moments that the real one lacks, so the layer's may be false, and so may the bands that it has with them.", "The shortest contact between the crystal's layers is Se–Se.", "The layer was relaxed with about 14 Å of vacuum between its images, keeping its symmetry, and wasn't tested for distortions or unstable vibrations. Its cell is converged to about 0.3% by its stress, with any steps made between relaxations in fixed cells.", "The space group and the ground state are the bulk crystal's, as are the sizes of the errors in the later notes, though their warnings about the method hold for the layer too.", "The remaining notes are on the crystal's structure and ground state.", "Without a U, r²SCAN+rVV10 can turn an insulating sulfide or selenide with moments into a metal, as r²SCAN did GaV₄S₈ in our tests, though most such metals had no gap in HSE06 either.", "r²SCAN+rVV10 can give a metal moments that are too large, or that the real one lacks, and can choose the wrong order."], "caution": "Some of these results are doubtful; see the notes after them.", "values": {"exfoliation_energy_meV_per_Å2": 19.1, "exfoliation_energy_meV_per_atom": 71, "exfoliation_energy_from_a_better_stacking_meV_per_Å2": 21.8, "layer_band_gap_eV": 0.0, "layer_states_at_fermi_level_per_eV_per_atom": 0.38, "layer_work_function_eV": 6.13, "layer_magnetic_order": "ferromagnetic", "layer_net_moment_μB_per_formula_unit": 2.42, "layer_thickness_between_outermost_nuclei_Å": 3.2, "layer_strain_when_freed_percent": {"least": -1.0, "greatest": -0.8}, "layer_spacing_in_the_crystal_Å": 6.21, "shortest_contact_between_layers_Å": 3.74}, "structure": {"free_layer": {"layer_group_in_its_standard_setting": "p2/m11", "cell": {"a": 3.618, "b": 6.092, "gamma": 90.0}, "columns": ["element", "x", "y", "height_Å", "moment_within_its_sphere_μB"], "atoms": [["Cr", 0.0, 0.0, 0.0, 2.72], ["Hf", 0.5, 0.5, 0.0, 0.02], ["Se", 0.0, 0.6768, -1.601, -0.09], ["Se", 0.5, 0.1492, -1.527, -0.12], ["Se", 0.5, 0.8508, 1.527, -0.12], ["Se", 0.0, 0.3232, 1.601, -0.09]], "relaxed_in": "r²SCAN+rVV10"}, "bulk_crystal": {"cell": {"a": 12.566, "b": 3.647, "c": 6.153, "beta": 98.97}, "sites": [["Cr", "2a", 0, 0, 0], ["Hf", "2d", 0, 0.5, 0.5], ["Se", "4i", 0.127, 0, 0.3638], ["Se", "4i", 0.379, 0, 0.1105]], "relaxed_in": "r²SCAN+rVV10", "starting_structure": "a calculated one from the Alexandria database"}}, "ground_state": {"method": "r²SCAN+rVV10", "program": "dft", "energy_above_hull_meV_per_atom": 71, "magnetic_order": "ferromagnetic"}, "notes_on_the_results": {"notes": ["By an estimate from runs of rigid layers, the crystal would gain 2.7 meV/Å² by sliding its layers to another stacking."]}, "run_times": {"this_property": ["r²SCAN+rVV10 single point, 11 runs (6 atoms, spin-polarised): from 10 s (135 k-points, cell with vacuum) to 77 s (1,485 k-points) on 16 vCPUs, summing to 8.7 min.", "r²SCAN+rVV10 relaxation in a fixed cell, 4 runs (6 atoms, 135 k-points, spin-polarised, cell with vacuum, 4 steps): 13 to 19 s each on 16 vCPUs (AMD EPYC), summing to 62 s.", "r²SCAN+rVV10 single point with band energies (6 atoms, 135 k-points, bands at 182 k-points, spin-polarised, cell with vacuum): 18 s on 16 vCPUs (AMD EPYC).", "Together these used 2.7 vCPU-hours."]}}